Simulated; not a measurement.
{"formula": "PdAlTe4", "space_group": "C2/m", "property": "electric field gradients and quadrupole couplings", "method": {"name": "r²SCAN+rVV10", "program": "our DFT code", "known_error": "In our tests on 74 crystals, 83 quadrupole couplings of various elements lay typically 10% from the measured ones, and within 25% four times in five, though small ones can be far off."}, "notes": ["The gradients are for atoms at rest. Vzz is the tensor's principal value of largest size. A coupling is the size of eQVzz/h, for the isotope's tabulated quadrupole moment Q (Stone, IAEA, INDC(NDS)-0833, 2021). A site's number counts its element's sites in the structure's order.", "Spin–orbit coupling is left out, which can move the gradients at and beside Te. In our tests it moved some heavy elements' by next to nothing, and Bi's in Bi₂Se₃ by over half.", "The gradient at Pd is what is left of large parts that cancel. In our repeats of gradients over 0.3 × 10²¹ V/m² that passed our other checks, our DFT code's and VASP's sizes differed by over a quarter at 3 of 36 sites of Pd and 12 of 55 of Pt."], "caution": "Some of these results are doubtful; see the notes after them.", "structure": {"cell": {"a": 12.806, "b": 4.058, "c": 6.938, "beta": 120.79}, "sites": [["Pd", "2a", 0, 0, 0], ["Al", "2d", 0, 0.5, 0.5], ["Te", "4i", 0.1316, 0, 0.4505], ["Te", "4i", 0.3679, 0, 0.0366]], "relaxed_in": "r²SCAN+rVV10", "starting_structure": "a calculated one from the Alexandria database"}, "values": {"sites": {"Pd": {"Vzz_1e21_V_per_m2": -1.71, "asymmetry": 0.75, "isotope": "105Pd", "quadrupole_coupling_size_MHz": 27.3, "highest_NQR_line_MHz": 7.51}, "Al": {"Vzz_1e21_V_per_m2": 0.63, "asymmetry": 0.58, "Vzz_axis": "at 55° to its shortest bond (to Te)", "isotope": "27Al", "quadrupole_coupling_size_MHz": 2.24, "highest_NQR_line_MHz": 0.635}, "Te1": {"Vzz_1e21_V_per_m2": 19.0, "asymmetry": 0.7}, "Te2": {"Vzz_1e21_V_per_m2": -27.9, "asymmetry": 0.45}}}, "ground_state": {"method": "r²SCAN+rVV10", "program": "our DFT code", "energy_above_hull_meV_per_atom": 59, "magnetic_order": "none"}, "notes_on_the_results": {"notes": ["By Löwdin's projections, Al's p orbital along the axis of Vzz holds 0.66 electrons, and the two across it 0.68 each on average. These counts move charge from anions to cations, so they compare only between sites with like neighbours, and to about 0.03 electron. In our tests an imbalance of under 0.2 electron followed the gradient poorly.", "At Pd, Te1 and Te2, a coarser mesh of k-points may change the gradient by up to a quarter, or by 0.04 × 10²¹ V/m² where it is small."]}, "run_times": {"this_property": ["Our DFT code, r²SCAN+rVV10 single point with electric field gradients, 2 runs (6 atoms): 16 s (1,323 k-points) and 30 s (2,560 k-points) on 16 vCPUs.", "Our DFT code, r²SCAN+rVV10 single point (6 atoms, 576 k-points): 13 s on 16 vCPUs (AMD EPYC).", "Together these used 16 vCPU-minutes."]}}